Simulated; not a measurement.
{"material": "Au₂Pb on BeTe(110)", "family": "metallic compounds on III–V and II–VI semiconductors", "design": {"semiconductor": "BeTe", "face": "(110)", "contact": "Au2Pb"}, "name": "Au₂Pb on BeTe(110)", "semiconductor": "BeTe", "semiconductor_face": "(110)", "contact": "Au2Pb", "contact_structure": "relaxed from COD 1510457", "contact_space_group": "Fd-3m", "spin": "none, so any magnetic order is left out", "terminating_element": null, "segregated_element": null, "method": "Periodic cells of alternating semiconductor and contact, each with two interfaces and its own orientation of the contact, which takes the strain. The learned potential PET-MAD chose each cell's endings and arrangement. Our DFT code then relaxed all but the semiconductor's middle in r²SCAN (PAW, 480 eV). A barrier joins r²SCAN's Fermi level to the bulk's HSE06 band edges through the electrostatic potential in that middle, with spin–orbit coupling in the valence edge. It and the interface energy are means of the cell's two interfaces. The interface energy is against the bulk semiconductor and the strained contact, whose strain energy is the learned potential's, at the chemical potentials given, which are in the middle of any range that is left free, and against the pure element for any added atoms. That with no reservoir has each cell at the potentials that favour it least, of those that the two crystals allow. A relaxation has settled once its forces are under 0.12 eV/Å and the next step promises under 0.03 eV, or once they are under 0.35 eV/Å and two steps have gained under 0.03 eV.", "check_against_measurements": {"summary": "This method failed its comparison with measurements on such contacts. Against 47 published barriers of cleanly laid contacts on III–V crystals, nearly all pure metals and two on an antimony-covered face, it was 0.30 eV off (root mean square), and 0.19 eV too low on average. The difference between two contacts on one crystal was 0.22 eV off, which is worse than the 0.17 eV of predicting none, though the difference between two semiconductors under one metal did beat that. These compounds, the ordered alloys and interface energies are unchecked. So these values are this method's, and aren't known to be a real contact's.", "properties": {}}, "notes": ["every interface is clean and at 0 K; the search lets the outer 3 to 4 Å of each crystal mix, which for a reactive metal can take up most or all of the contact, as that may be only 11 Å thick", "the search is short and can miss the lowest arrangement, and the barriers have no image lowering or band bending", "the k-mesh is shifted to leave out the zone's centre, so states at a band's very edge aren't sampled; a negative barrier means that the Fermi level lies in the band, and its size is rough", "VASP supplied the band edges' small steps from the k-mesh to the true extrema, and the spin–orbit shift", "the comparison with measurements above has no II–VI crystal; in a separate one, electron barriers on ZnS, ZnTe and CdTe were nearly 0.4 eV too low"], "caution": "Some of these results are doubtful; see the notes after them.", "electron_barrier_eV": 1.8, "hole_barrier_eV": 0.61, "hse06_band_gap_eV": 2.41, "interface_energy_J_per_m2": 0.51, "interface_energy_with_no_reservoir_J_per_m2": 0.76, "values_are": "means over the cells", "cells_without_a_result": 0, "barrier_standard_error_eV": 0.1, "barrier_standard_error_is": "from the 0.14 eV by which such a contact's cells usually scatter", "chemical_potentials_against_the_elements_eV": {"Be": -0.47, "Te": -0.47, "Au": -0.04, "Pb": -0.09}, "cells": [{"contact_face": "(100)", "contact_strains_percent": [5.6, -0.5], "area_angstrom2": 68.0, "formula": "Au27Be35Pb16Te40", "electron_barrier_eV": 1.71, "hole_barrier_eV": 0.7, "interface_energy_J_per_m2": 0.44, "k_mesh": [6, 2, 1], "largest_force_eV_per_angstrom": 0.067, "relaxation_settled": true, "thickest_mixed_layer_angstrom": 1.4, "contact_atoms": 43, "contact_atoms_over_3.6_angstrom_from_the_semiconductors": 30, "structure_from_the_learned_potential": {"lattice_angstrom": [[0.0, 5.66, 0.0], [-12.007, 0.0, 0.0], [-4.564, -2.972, 40.777]], "species": ["Au", "Au", "Au", "Au", "Pb", "Pb", "Au", "Au", "Au", "Pb", "Pb", "Te", "Te", "Te", "Be", "Te", "Be", "Be", "Te", "Te", "Be", "Be", "Be", "Be", "Te", "Te", "Te", "Te", "Te", "Te", "Be", "Be", "Be", "Te", "Te", "Te", "Be", "Be", "Be", "Te", "Te", "Te", "Be", "Be", "Be", "Te", "Te", "Te", "Be", "Be", "Be", "Te", "Te", "Te", "Be", "Be", "Be", "Te", "Te", "Te", "Be", "Be", "Be", "Te", "Te", "Te", "Be", "Be", "Be", "Te", "Te", "Te", "Be", "Be", "Be", "Te", "Te", "Be", "Be", "Be", "Te", "Be", "Te", "Te", "Te", "Pb", "Pb", "Te", "Au", "Au", "Au", "Au", "Pb", "Pb", "Au", "Au", "Au", "Au", "Pb", "Pb", "Au", "Au", "Au", "Au", "Pb", "Pb", "Au", "Au", "Au", "Au", "Pb", "Pb", "Au", "Au", "Au", "Au", "Pb", "Pb"], "cartesian_positions_angstrom": [[-8.694, 4.631, -16.366], [-2.428, 4.644, -16.054], [-8.161, 1.774, -16.247], [-2.446, 1.758, -16.05], [0.247, 3.198, -15.614], [-5.976, 3.435, -15.186], [-0.519, 6.101, -14.451], [-7.787, 0.262, -14.108], [-5.195, 1.34, -13.462], [-9.928, 2.091, -12.988], [-2.273, 2.418, -12.932], [-11.984, 4.513, -12.271], [-7.922, 4.263, -12.031], [-4.137, 4.703, -12.164], [-5.857, 2.978, -11.965], [-5.998, 1.486, -9.983], [-0.019, 5.639, -10.043], [-7.991, 5.664, -9.988], [-10.011, 1.356, -9.989], [-1.987, 1.412, -9.977], [-3.993, 5.72, -9.948], [-10.004, 2.838, -8.013], [-6.004, 2.859, -7.971], [-1.995, 2.842, -7.999], [-12.005, 4.236, -8.03], [-8.002, 4.25, -8.0], [-3.998, 4.249, -8.007], [-2.001, 1.415, -6.004], [-10.006, 1.415, -6.004], [-6.004, 1.415, -6.004], [0.0, 0.0, -6.004], [-8.005, 0.0, -6.004], [-4.002, 0.0, -6.004], [0.0, 4.245, -4.002], [-8.005, 4.245, -4.002], [-4.002, 4.245, -4.002], [-10.006, 2.83, -4.002], [-6.004, 2.83, -4.002], [-2.001, 2.83, -4.002], [-10.006, 1.415, -2.001], [-6.004, 1.415, -2.001], [-2.001, 1.415, -2.001], [-8.005, 0.0, -2.001], [-4.002, 0.0, -2.001], [0.0, 0.0, -2.001], [-8.005, 4.245, 0.0], [-4.002, 4.245, 0.0], [0.0, 4.245, 0.0], [-6.004, 2.83, 0.0], [-2.001, 2.83, 0.0], [-10.006, 2.83, 0.0], [-6.004, 1.415, 2.001], [-2.001, 1.415, 2.001], [-10.006, 1.415, 2.001], [-4.002, 0.0, 2.001], [0.0, 0.0, 2.001], [-8.005, 0.0, 2.001], [-4.002, 4.245, 4.002], [0.0, 4.245, 4.002], [-8.005, 4.245, 4.002], [-2.001, 2.83, 4.002], [-10.006, 2.83, 4.002], [-6.004, 2.83, 4.002], [-2.001, 1.415, 6.004], [-10.006, 1.415, 6.004], [-6.004, 1.415, 6.004], [0.0, 0.0, 6.004], [-8.005, 0.0, 6.004], [-4.002, 0.0, 6.004], [-4.007, 4.229, 8.012], [-8.013, 4.251, 8.009], [-12.0, 4.252, 8.019], [-10.008, 2.836, 7.999], [-2.001, 2.855, 7.984], [-6.009, 2.85, 7.99], [-2.029, 1.371, 9.923], [-5.979, 1.381, 9.944], [-7.994, 5.704, 9.984], [-0.01, 5.7, 10.006], [-4.01, 5.608, 10.025], [-10.007, 1.477, 10.035], [-10.003, 3.025, 11.964], [-8.065, 4.448, 12.075], [-11.938, 4.444, 12.118], [-3.989, 4.655, 12.309], [-1.982, 2.366, 12.8], [-6.017, 2.395, 12.823], [-9.984, 1.841, 14.072], [-7.863, 0.271, 14.422], [0.004, 0.148, 14.553], [-5.212, 0.057, 14.956], [-2.62, 0.593, 15.332], [-9.951, 4.065, 16.085], [-3.874, 3.158, 15.937], [-7.013, 4.342, 16.589], [-1.086, 4.292, 16.585], [-0.543, 1.549, 16.888], [-7.118, 1.538, 16.731], [-4.137, 0.276, 17.913], [-9.952, 0.874, 18.175], [-2.37, 2.992, 18.72], [-8.244, 3.214, 18.845], [-5.379, 3.0, 18.541], [-11.427, 3.378, 18.757], [-1.137, 0.202, 19.66], [-7.0, 0.271, 19.733], [-4.05, 4.439, 20.606], [-9.821, 4.781, 20.602], [-3.887, 1.654, 20.749], [-9.764, 1.992, 21.018], [-0.724, 3.069, 21.609], [-6.854, 3.084, 21.749], [-11.605, 0.291, 22.391], [-5.702, 0.253, 22.458], [-2.518, -0.026, 22.627], [-8.701, 0.233, 23.013], [-9.723, 3.204, 23.816], [-3.734, 3.031, 23.496]]}, "structure_relaxed_in_r2scan": {"lattice_angstrom": [[0.0, 5.66, 0.0], [-12.007, 0.0, 0.0], [-4.722, -2.961, 40.774]], "species": ["Au", "Au", "Au", "Au", "Pb", "Pb", "Au", "Au", "Au", "Pb", "Pb", "Te", "Te", "Te", "Be", "Te", "Be", "Be", "Te", "Te", "Be", "Be", "Be", "Be", "Te", "Te", "Te", "Te", "Te", "Te", "Be", "Be", "Be", "Te", "Te", "Te", "Be", "Be", "Be", "Te", "Te", "Te", "Be", "Be", "Be", "Te", "Te", "Te", "Be", "Be", "Be", "Te", "Te", "Te", "Be", "Be", "Be", "Te", "Te", "Te", "Be", "Be", "Be", "Te", "Te", "Te", "Be", "Be", "Be", "Te", "Te", "Te", "Be", "Be", "Be", "Te", "Te", "Be", "Be", "Be", "Te", "Be", "Te", "Te", "Te", "Pb", "Pb", "Te", "Au", "Au", "Au", "Au", "Pb", "Pb", "Au", "Au", "Au", "Au", "Pb", "Pb", "Au", "Au", "Au", "Au", "Pb", "Pb", "Au", "Au", "Au", "Au", "Pb", "Pb", "Au", "Au", "Au", "Au", "Pb", "Pb"], "cartesian_positions_angstrom": [[-8.375, 4.632, -16.485], [-2.282, 4.592, -16.304], [-8.207, 1.819, -16.218], [-2.238, 1.761, -16.154], [0.298, 3.239, -15.549], [-6.007, 3.372, -15.053], [-0.587, 6.082, -14.39], [-7.921, 0.286, -14.076], [-5.277, 1.231, -13.406], [-9.981, 2.147, -12.966], [-2.315, 2.392, -12.918], [-12.052, 4.486, -12.244], [-7.946, 4.258, -12.024], [-4.15, 4.667, -12.107], [-5.871, 2.956, -11.962], [-6.01, 1.485, -9.967], [-0.033, 5.646, -10.021], [-7.998, 5.669, -9.978], [-10.019, 1.351, -9.972], [-1.998, 1.414, -9.957], [-4.004, 5.728, -9.923], [-10.01, 2.835, -8.012], [-6.012, 2.858, -7.965], [-2.003, 2.845, -7.993], [-12.013, 4.233, -8.022], [-8.006, 4.246, -7.997], [-4.009, 4.248, -7.994], [-2.001, 1.415, -6.004], [-10.006, 1.415, -6.004], [-6.004, 1.415, -6.004], [0.0, 0.0, -6.004], [-8.005, 0.0, -6.004], [-4.002, 0.0, -6.004], [0.0, 4.245, -4.002], [-8.005, 4.245, -4.002], [-4.002, 4.245, -4.002], [-10.006, 2.83, -4.002], [-6.004, 2.83, -4.002], [-2.001, 2.83, -4.002], [-10.006, 1.415, -2.001], [-6.004, 1.415, -2.001], [-2.001, 1.415, -2.001], [-8.005, 0.0, -2.001], [-4.002, 0.0, -2.001], [0.0, 0.0, -2.001], [-8.005, 4.245, 0.0], [-4.002, 4.245, 0.0], [0.0, 4.245, 0.0], [-6.004, 2.83, 0.0], [-2.001, 2.83, 0.0], [-10.006, 2.83, 0.0], [-6.004, 1.415, 2.001], [-2.001, 1.415, 2.001], [-10.006, 1.415, 2.001], [-4.002, 0.0, 2.001], [0.0, 0.0, 2.001], [-8.005, 0.0, 2.001], [-4.002, 4.245, 4.002], [0.0, 4.245, 4.002], [-8.005, 4.245, 4.002], [-2.001, 2.83, 4.002], [-10.006, 2.83, 4.002], [-6.004, 2.83, 4.002], [-2.001, 1.415, 6.004], [-10.006, 1.415, 6.004], [-6.004, 1.415, 6.004], [0.0, 0.0, 6.004], [-8.005, 0.0, 6.004], [-4.002, 0.0, 6.004], [-4.008, 4.219, 8.002], [-8.016, 4.246, 8.004], [-11.997, 4.244, 8.004], [-10.007, 2.833, 8.001], [-2.001, 2.844, 7.986], [-6.01, 2.838, 7.996], [-2.033, 1.356, 9.912], [-5.99, 1.366, 9.946], [-8.005, 5.69, 9.977], [-0.01, 5.694, 9.975], [-4.017, 5.595, 10.01], [-10.013, 1.474, 10.038], [-10.024, 3.022, 11.968], [-8.102, 4.443, 12.066], [-11.939, 4.462, 12.078], [-4.016, 4.574, 12.295], [-1.954, 2.387, 12.775], [-6.065, 2.406, 12.825], [-10.015, 1.906, 14.131], [-7.953, 0.256, 14.466], [-0.054, 0.221, 14.499], [-5.309, 0.272, 15.037], [-2.68, 0.582, 15.284], [-10.022, 4.198, 16.086], [-3.832, 3.221, 15.718], [-7.052, 4.236, 16.479], [-1.114, 4.247, 16.474], [-0.659, 1.506, 16.916], [-7.145, 1.435, 16.906], [-4.15, 0.372, 17.952], [-9.903, 1.073, 18.142], [-2.34, 2.992, 18.681], [-8.008, 3.28, 18.924], [-5.248, 3.111, 18.339], [-11.452, 3.468, 18.69], [-1.119, 0.184, 19.605], [-6.973, 0.299, 19.849], [-3.925, 4.484, 20.496], [-9.713, 4.786, 20.498], [-3.854, 1.77, 20.819], [-9.671, 2.003, 21.087], [-0.499, 3.013, 21.615], [-6.862, 3.124, 21.853], [-11.646, 0.124, 22.259], [-5.554, 0.154, 22.406], [-2.557, -0.028, 22.599], [-8.986, 0.081, 23.133], [-9.662, 3.073, 24.06], [-3.59, 3.058, 23.607]]}}, {"contact_face": "(110)", "contact_strains_percent": [-0.5, -0.5], "area_angstrom2": 45.3, "formula": "Au18Be24Pb11Te26", "electron_barrier_eV": 1.89, "hole_barrier_eV": 0.51, "interface_energy_J_per_m2": 0.57, "k_mesh": [6, 4, 1], "largest_force_eV_per_angstrom": 0.107, "relaxation_settled": true, "thickest_mixed_layer_angstrom": 0.0, "contact_atoms": 29, "contact_atoms_over_3.6_angstrom_from_the_semiconductors": 22, "structure_from_the_learned_potential": {"lattice_angstrom": [[0.0, 5.66, 0.0], [-8.005, 0.0, 0.0], [-0.98, -0.131, 41.083]], "species": ["Au", "Au", "Au", "Au", "Pb", "Pb", "Au", "Pb", "Te", "Te", "Be", "Te", "Be", "Be", "Te", "Be", "Be", "Te", "Te", "Te", "Te", "Be", "Be", "Te", "Te", "Be", "Be", "Te", "Te", "Be", "Be", "Te", "Te", "Be", "Be", "Te", "Te", "Be", "Be", "Te", "Te", "Be", "Be", "Te", "Te", "Be", "Be", "Te", "Te", "Be", "Be", "Be", "Be", "Te", "Te", "Te", "Te", "Be", "Pb", "Au", "Pb", "Au", "Au", "Pb", "Au", "Pb", "Au", "Au", "Au", "Au", "Au", "Pb", "Pb", "Au", "Au", "Au", "Au", "Pb", "Pb"], "cartesian_positions_angstrom": [[-4.051, 0.648, -17.0], [-0.081, 3.568, -16.813], [-6.885, 0.418, -16.147], [-2.574, 2.686, -15.811], [-5.497, 3.205, -15.286], [-1.755, 5.42, -15.126], [-6.582, 1.277, -13.491], [-1.908, 2.499, -12.779], [-7.836, 4.597, -12.173], [-4.097, 4.461, -12.218], [-6.019, 2.958, -12.031], [-5.984, 1.476, -10.02], [-7.987, 5.692, -9.978], [-4.007, 5.649, -10.046], [-1.998, 1.373, -9.928], [-2.004, 2.854, -7.995], [-5.992, 2.84, -7.991], [-7.992, 4.244, -8.011], [-4.006, 4.252, -8.017], [-6.004, 1.415, -6.004], [-2.001, 1.415, -6.004], [-4.002, 0.0, -6.004], [0.0, 0.0, -6.004], [-4.002, 4.245, -4.002], [0.0, 4.245, -4.002], [-2.001, 2.83, -4.002], [-6.004, 2.83, -4.002], [-2.001, 1.415, -2.001], [-6.004, 1.415, -2.001], [0.0, 0.0, -2.001], [-4.002, 0.0, -2.001], [0.0, 4.245, 0.0], [-4.002, 4.245, 0.0], [-6.004, 2.83, 0.0], [-2.001, 2.83, 0.0], [-6.004, 1.415, 2.001], [-2.001, 1.415, 2.001], [-4.002, 0.0, 2.001], [0.0, 0.0, 2.001], [-4.002, 4.245, 4.002], [0.0, 4.245, 4.002], [-2.001, 2.83, 4.002], [-6.004, 2.83, 4.002], [-2.001, 1.415, 6.004], [-6.004, 1.415, 6.004], [0.0, 0.0, 6.004], [-4.002, 0.0, 6.004], [-0.002, 4.253, 7.995], [-4.008, 4.231, 7.999], [-6.016, 2.84, 8.007], [-2.0, 2.821, 8.026], [-3.989, 5.696, 9.936], [-0.025, 5.691, 9.971], [-2.017, 1.419, 10.026], [-6.001, 1.458, 10.041], [-0.016, 4.175, 11.933], [-4.136, 4.596, 12.148], [-5.945, 2.922, 12.135], [-2.275, 2.434, 13.177], [-5.141, 1.096, 13.444], [-7.858, 0.333, 14.35], [-6.427, 3.076, 14.636], [-1.269, 3.443, 15.787], [-4.135, 3.403, 16.639], [-6.856, 4.825, 16.779], [-2.039, 0.603, 16.976], [-7.188, 1.938, 17.278], [-0.885, 3.829, 18.616], [-4.835, 0.61, 18.019], [-2.994, 5.171, 19.952], [-3.166, 2.35, 19.468], [-8.117, 0.905, 19.889], [-5.947, 3.767, 19.666], [-5.122, 0.961, 21.072], [-1.319, 3.386, 21.414], [-7.054, 2.121, 22.755], [-7.094, 4.904, 22.374], [-4.237, 3.656, 22.61], [-2.079, 0.765, 22.791]]}, "structure_relaxed_in_r2scan": {"lattice_angstrom": [[0.0, 5.66, 0.0], [-8.005, 0.0, 0.0], [-1.044, -0.188, 41.158]], "species": ["Au", "Au", "Au", "Au", "Pb", "Pb", "Au", "Pb", "Te", "Te", "Be", "Te", "Be", "Be", "Te", "Be", "Be", "Te", "Te", "Te", "Te", "Be", "Be", "Te", "Te", "Be", "Be", "Te", "Te", "Be", "Be", "Te", "Te", "Be", "Be", "Te", "Te", "Be", "Be", "Te", "Te", "Be", "Be", "Te", "Te", "Be", "Be", "Te", "Te", "Be", "Be", "Be", "Be", "Te", "Te", "Te", "Te", "Be", "Pb", "Au", "Pb", "Au", "Au", "Pb", "Au", "Pb", "Au", "Au", "Au", "Au", "Au", "Pb", "Pb", "Au", "Au", "Au", "Au", "Pb", "Pb"], "cartesian_positions_angstrom": [[-4.022, 0.732, -17.017], [-0.01, 3.605, -16.845], [-6.932, 0.516, -16.207], [-2.526, 2.702, -15.763], [-5.53, 3.086, -15.251], [-1.766, 5.432, -15.161], [-6.587, 1.18, -13.472], [-1.917, 2.489, -12.727], [-7.844, 4.575, -12.157], [-4.1, 4.462, -12.22], [-6.022, 2.938, -12.055], [-5.996, 1.47, -10.026], [-7.992, 5.686, -9.969], [-4.022, 5.637, -10.038], [-2.009, 1.357, -9.903], [-2.008, 2.853, -7.984], [-5.994, 2.835, -7.992], [-7.99, 4.238, -8.007], [-4.016, 4.251, -8.017], [-6.004, 1.415, -6.004], [-2.001, 1.415, -6.004], [-4.002, 0.0, -6.004], [0.0, 0.0, -6.004], [-4.002, 4.245, -4.002], [0.0, 4.245, -4.002], [-2.001, 2.83, -4.002], [-6.004, 2.83, -4.002], [-2.001, 1.415, -2.001], [-6.004, 1.415, -2.001], [0.0, 0.0, -2.001], [-4.002, 0.0, -2.001], [0.0, 4.245, 0.0], [-4.002, 4.245, 0.0], [-6.004, 2.83, 0.0], [-2.001, 2.83, 0.0], [-6.004, 1.415, 2.001], [-2.001, 1.415, 2.001], [-4.002, 0.0, 2.001], [0.0, 0.0, 2.001], [-4.002, 4.245, 4.002], [0.0, 4.245, 4.002], [-2.001, 2.83, 4.002], [-6.004, 2.83, 4.002], [-2.001, 1.415, 6.004], [-6.004, 1.415, 6.004], [0.0, 0.0, 6.004], [-4.002, 0.0, 6.004], [0.0, 4.254, 8.002], [-4.012, 4.231, 7.994], [-6.017, 2.837, 8.004], [-1.998, 2.83, 8.017], [-3.992, 5.697, 9.92], [-0.023, 5.695, 9.975], [-2.021, 1.414, 10.009], [-6.004, 1.46, 10.046], [-0.043, 4.151, 11.942], [-4.142, 4.578, 12.096], [-5.946, 2.928, 12.125], [-2.285, 2.421, 13.147], [-5.082, 1.105, 13.406], [-7.711, 0.319, 14.352], [-6.383, 3.106, 14.611], [-1.34, 3.458, 15.808], [-4.221, 3.376, 16.612], [-6.87, 4.765, 16.847], [-2.041, 0.604, 16.844], [-7.184, 1.913, 17.218], [-0.903, 3.843, 18.64], [-4.781, 0.598, 17.986], [-3.092, 5.09, 19.956], [-3.072, 2.257, 19.488], [-8.059, 0.819, 19.793], [-6.007, 3.714, 19.767], [-5.111, 1.027, 21.082], [-1.323, 3.456, 21.414], [-7.08, 2.157, 22.667], [-7.074, 4.961, 22.444], [-4.244, 3.701, 22.725], [-2.061, 0.847, 22.759]]}}], "notes_on_the_results": {"notes": ["in cells 1 and 2 the two interfaces together are rich in the semiconductor's anions, as the search could choose among a face's endings and add atoms; a real contact with fewer to draw on could have another barrier", "the search could add or remove atoms at the chemical potentials given, as if from a reservoir, and the interface energy includes what that gained; had the two crystals been their only source, with pure elements left over, the same cells would give 0.76 J/m², or less if those elements reacted in turn"]}, "run_times": ["structure search with the learned potential PET-MAD, 2 runs (79 to 118 atoms): 303 to 723 s each on 16 vCPUs (AMD EPYC).", "r²SCAN relaxation in our DFT code, 2 runs (79 to 118 atoms): 52 to 203 s each on 16 vCPUs (AMD EPYC, Intel Xeon).", "r²SCAN single point in our DFT code (118 atoms): 489 s on 16 vCPUs (AMD EPYC).", "r²SCAN single point in our DFT code (79 atoms): 131 s on 16 vCPUs (AMD EPYC)."]}